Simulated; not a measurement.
{"material": "amorphous As₂Se₃", "defect": "holes trapped by the film itself, singly and as a closed-shell pair", "method": "These results are calculated by density functional theory, in the hybrid HSE06 unless a key names another functional. The film is modelled by 6 periodic cells, with no surface, which were chosen from 10 for a low energy and a wide gap. First a learned NEP potential quenched them from the melt at about 0.5 K/ps under 0.3 GPa, and the learned PET-MAD-S 1.6 annealed those. r²SCAN then aged each by keeping whichever of over 100 local disturbances lowered it, and r²SCAN+rVV10 relaxed it to zero stress. Plain r²SCAN then relaxed its atoms once more. Each site is one cell, with the deepest trap that was found in it at each charge. A pair can lie elsewhere than a single carrier, or switch several bonds, so U needn't be one trap's. A plane-wave PAW code relaxed each charge at fixed volume and spin, first in r²SCAN (500 eV) from distorted starts and from the neighbouring charges' structures, and then in HSE06 (450 eV) from the best of those, at Γ. Spin–orbit coupling and zero-point motion are left out. Charged cells have Kumagai and Oba's correction, and vertical levels that of Gake et al., both in our own code, with the film's dielectric constants from perturbation theory in r²SCAN, at Γ in one to three of its cells.", "known_error": "The cell's size and the search weren't tested for this film. In oxides and nitrides each moved a site's level in HSE06 by about 0.2 eV, which is as large as many of these depths. A pair of carriers is seldom located here, and counts as trapped even where it isn't located.", "check_against_measurements": "Only one quantity was checked in a chalcogenide glass. In As₂Se₃, HSE06's U of a trapped electron or hole averaged −0.39 eV, with a standard deviation of 0.31 over 12 values, against −0.72 for native defects from photoconductivity. That has the right sign, but misses our bar of 0.3 eV, and the measured defects needn't be these.", "definitions": "A level is the Fermi level at which two relaxed charges are equal in energy, whatever barrier lies between them. A vertical level keeps the atoms of its first charge, and has no attraction between electron and hole. Each method's edges are its own highest filled and lowest empty levels of the same cell with nothing added. They can be tail states, and they and the film's own traps can lie on the miscoordinated atoms that a fast quench leaves. U is the level at which a charge gains an electron less that at which it loses one. A carrier counts as spread if under about half of it lies in a sphere of 15 atoms' volume. So small a cell can't hold a shallow, hydrogen-like state. A state with no unpaired electron is spin-restricted. Each method has its own state of each charge, which is the lowest that it found, except that one with a spread carrier has to be 0.7 eV lower to count. Charges that weren't tried can be lower, as the film itself can trap further carriers. A bond is any contact within 0.45 Å of the covalent radii's sum that no third atom bridges at over 80°. An atom's spin or share is that in its Voronoi cell.", "charges_tried": ["+2", "+1", "0"], "site": "1 of 6", "the_host_cells_atoms_by_number_of_bonds_in_r2scan": {"As": {"3": 41, "4": 1}, "Se": {"2": 62, "3": 1}}, "structure_before_relaxing_made_from_the_r2scan_host": {"lattice_angstrom": [[14.895, -0.222, -0.021], [-0.219, 14.396, -0.023], [-0.032, -0.023, 14.019]], "positions_angstrom": {"As1": [9.33, 5.36, 1.13], "As2": [7.35, 6.0, 4.84], "As3": [1.08, 0.59, 0.98], "As4": [13.19, 6.66, 3.44], "As5": [7.1, 9.75, 3.92], "As6": [7.06, 4.51, 9.72], "As7": [10.98, 9.76, 0.19], "As8": [0.29, 8.76, 11.1], "As9": [4.94, 4.23, 7.05], "As10": [8.66, 12.64, 2.46], "As11": [10.82, 0.93, 10.03], "As12": [12.74, 3.65, 10.71], "As13": [12.24, 4.48, 6.22], "As14": [13.62, 10.86, 7.93], "As15": [2.64, 10.89, 9.59], "As16": [12.33, 3.67, 0.41], "As17": [3.95, 10.46, 2.42], "As18": [10.42, 2.96, 11.46], "As19": [3.96, 12.8, 8.75], "As20": [6.19, 14.3, 11.94], "As21": [4.63, 1.25, 0.65], "As22": [6.64, 0.97, 3.06], "As23": [11.02, 8.99, 8.69], "As24": [-0.15, 10.31, 2.81], "As25": [7.43, 12.77, 9.04], "As26": [3.33, 2.11, 3.91], "As27": [4.24, 9.3, 5.64], "As28": [3.01, 12.89, 12.4], "As29": [2.16, 7.56, 8.32], "As30": [13.83, 1.59, 5.91], "As31": [9.33, 12.09, 11.8], "As32": [1.32, 0.13, 8.75], "As33": [13.2, 12.64, 4.96], "As34": [3.96, 7.5, 11.74], "As35": [8.52, 0.93, 7.09], "As36": [7.19, 7.5, 2.82], "As37": [14.28, 12.02, 13.41], "As38": [0.51, 4.07, 8.32], "As39": [5.6, 6.12, 0.45], "As40": [7.39, 7.96, 8.16], "As41": [10.55, 2.69, 3.43], "As42": [2.02, 4.21, 0.88], "Se43": [7.71, 5.75, 13.41], "Se44": [-0.16, 7.82, 8.9], "Se45": [6.3, 10.71, 1.87], "Se46": [8.33, 2.53, 2.42], "Se47": [5.52, 1.94, 4.96], "Se48": [13.15, 7.55, 11.85], "Se49": [13.62, 11.98, 1.75], "Se50": [12.62, 9.0, 3.08], "Se51": [8.37, 6.52, 9.82], "Se52": [5.07, 6.17, 5.54], "Se53": [9.3, 10.69, 3.75], "Se54": [1.62, 6.96, 12.04], "Se55": [13.59, 3.52, 4.5], "Se56": [9.54, 7.48, 2.29], "Se57": [1.17, 2.32, 6.83], "Se58": [1.24, 6.46, 1.4], "Se59": [8.06, 10.2, 12.67], "Se60": [5.71, 11.73, 7.59], "Se61": [0.2, 11.37, 4.94], "Se62": [0.91, 12.4, 10.27], "Se63": [13.98, 14.38, 13.23], "Se64": [5.0, 13.25, -0.1], "Se65": [13.08, 8.57, 13.98], "Se66": [11.09, 5.56, 13.57], "Se67": [13.22, 13.2, 7.32], "Se68": [4.04, 3.78, 2.24], "Se69": [1.97, 5.5, 7.04], "Se70": [0.69, 6.94, 3.64], "Se71": [7.38, 13.57, 4.26], "Se72": [10.81, 0.66, 4.73], "Se73": [13.99, 3.71, 12.74], "Se74": [1.62, 3.22, 10.32], "Se75": [7.0, 0.7, 8.98], "Se76": [3.44, 0.06, 2.7], "Se77": [4.5, 5.24, 12.42], "Se78": [12.22, 10.69, 9.91], "Se79": [11.03, -0.57, 2.74], "Se80": [8.36, 14.0, 12.91], "Se81": [2.57, 1.43, 13.34], "Se82": [10.32, 2.22, 8.05], "Se83": [6.11, 2.11, 12.64], "Se84": [10.06, 4.29, 5.14], "Se85": [8.73, 9.84, 8.79], "Se86": [9.17, 13.08, 7.45], "Se87": [3.12, 1.57, 9.61], "Se88": [1.97, 9.06, 6.46], "Se89": [10.93, 1.9, 13.53], "Se90": [4.88, 8.35, 13.82], "Se91": [7.31, 3.88, 7.38], "Se92": [11.12, 12.14, -0.53], "Se93": [3.84, 11.46, 4.62], "Se94": [13.19, 1.38, 9.96], "Se95": [9.91, 8.84, 12.24], "Se96": [11.85, 9.88, 6.61], "Se97": [4.81, 5.24, 9.23], "Se98": [2.4, 13.44, 7.03], "Se99": [14.71, 0.16, 4.23], "Se100": [0.47, 2.8, 2.01], "Se101": [4.05, 8.26, 3.42], "Se102": [12.78, 6.76, 5.8], "Se103": [4.07, 10.84, 11.56], "Se104": [8.65, 7.64, 6.12], "Se105": [1.71, 12.03, 14.2]}}, "gap_in_hse06_ev": 2.06, "gap_in_r2scan_ev": 1.57, "levels": [{"charges": "+2/+1", "above_valence_edge_in_hse06_ev": 0.42, "below_conduction_edge_in_hse06_ev": 1.64, "above_valence_edge_in_r2scan_ev": 0.1}, {"charges": "+1/0", "above_valence_edge_in_hse06_ev": 0.22, "below_conduction_edge_in_hse06_ev": 1.84, "above_valence_edge_in_r2scan_ev": 0.01}, {"charges": "+2/0", "above_valence_edge_in_hse06_ev": 0.32, "below_conduction_edge_in_hse06_ev": 1.74, "above_valence_edge_in_r2scan_ev": 0.06}], "vertical_levels": [{"from_charge": "+2", "to_charge": "+1", "above_valence_edge_in_hse06_ev": 1.31, "below_conduction_edge_in_hse06_ev": 0.74}, {"from_charge": "+1", "to_charge": "+2", "above_valence_edge_in_hse06_ev": -0.25, "below_conduction_edge_in_hse06_ev": 2.31, "notes_on_hse06": ["Here it lies within the valence band."]}, {"from_charge": "+1", "to_charge": "0", "above_valence_edge_in_hse06_ev": 0.68, "below_conduction_edge_in_hse06_ev": 1.37}], "u_by_charge_in_hse06_ev": {"+1": -0.2}, "states_in_hse06": [{"charge": "+2", "unpaired_electrons": 0, "carriers": "paired, and not located", "lowest_of_the_charges_tried_at_fermi_levels": "below 0.32 eV", "correction_included_in_hse06_ev": 0.47, "new_bonds_between_anions": ["Se63–Se94 at 2.37 Å"], "unpaired_electrons_tried_in_either_method": [0], "starts": {"HSE06": 2, "r²SCAN": 22}, "largest_force_ev_per_angstrom": 0.037, "relaxed_positions_of_atoms_that_moved_over_0.15_angstrom": {"As3": [1.34, 0.92, 1.17], "As7": [10.96, 9.51, 0.09], "As10": [8.54, 12.6, 2.64], "As11": [10.62, 0.42, 10.63], "As12": [12.84, 2.84, 10.99], "As16": [12.26, 3.59, 0.64], "As18": [10.47, 2.63, 11.75], "As20": [6.26, 14.06, 11.98], "As21": [4.78, 1.35, 0.45], "As22": [6.59, 0.87, 3.2], "As23": [11.09, 8.93, 8.5], "As24": [-0.21, 10.39, 2.63], "As25": [7.39, 12.51, 9.09], "As26": [3.26, 2.34, 3.88], "As28": [2.94, 13.02, 12.28], "As31": [9.22, 11.72, 11.78], "As35": [8.97, 0.68, 7.43], "As37": [14.23, 11.94, 13.25], "As41": [10.38, 2.78, 3.6], "As42": [2.24, 4.46, 0.98], "Se46": [8.14, 2.62, 2.68], "Se47": [5.29, 1.73, 5.02], "Se49": [13.5, 12.02, 1.55], "Se51": [8.45, 6.44, 9.69], "Se58": [1.34, 6.66, 1.47], "Se59": [8.1, 9.77, 12.66], "Se60": [5.67, 11.91, 7.46], "Se61": [0.21, 11.45, 4.75], "Se63": [13.63, 14.34, 13.15], "Se66": [11.07, 5.41, 13.66], "Se68": [4.22, 3.94, 2.34], "Se70": [0.72, 7.12, 3.68], "Se71": [7.41, 13.58, 4.49], "Se73": [13.94, 3.49, 12.93], "Se75": [7.33, 0.52, 9.21], "Se76": [3.15, 0.26, 2.65], "Se77": [4.61, 5.3, 12.32], "Se78": [12.28, 10.59, 9.77], "Se80": [8.3, 13.55, 13.09], "Se81": [2.66, 1.66, 13.34], "Se82": [10.88, 1.65, 8.59], "Se83": [6.25, 1.96, 12.6], "Se84": [10.04, 3.92, 5.68], "Se86": [9.26, 12.73, 7.63], "Se89": [10.83, 1.8, 13.95], "Se91": [7.25, 3.68, 7.48], "Se92": [11.09, 11.85, -0.68], "Se94": [13.16, 0.29, 10.93], "Se95": [10.03, 8.56, 12.11], "Se96": [11.87, 9.93, 6.46], "Se100": [0.7, 3.07, 2.15], "Se102": [12.62, 6.82, 5.67], "Se105": [1.61, 12.29, 14.12]}}, {"charge": "+1", "unpaired_electrons": 1, "carriers": "bound", "correction_included_in_hse06_ev": 0.11, "atoms_with_most_spin": [{"atom": "Se63", "spin": 0.33, "bonds": "As at 2.40, As at 2.57 Å"}, {"atom": "Se76", "spin": 0.25, "bonds": "As at 2.39, As at 2.61 Å"}, {"atom": "Se94", "spin": 0.13, "bonds": "As at 2.42, As at 2.43 Å"}], "other_minima": [{"uncorrected_energy_over_this_in_hse06_ev": 0.18, "unpaired_electrons": 1}], "unpaired_electrons_tried_in_either_method": [1], "starts": {"HSE06": 6, "r²SCAN": 7}, "largest_force_ev_per_angstrom": 0.024, "relaxed_positions_of_atoms_that_moved_over_0.15_angstrom": {"As3": [1.28, 0.72, 1.04], "As11": [10.46, 0.78, 10.24], "As12": [12.72, 3.04, 10.74], "As21": [4.73, 1.33, 0.47], "As26": [3.24, 2.23, 3.81], "Se46": [8.19, 2.59, 2.53], "Se47": [5.35, 1.8, 4.91], "Se59": [8.13, 10.06, 12.67], "Se63": [13.95, 14.43, 13.43], "Se76": [3.25, 0.15, 2.65], "Se77": [4.63, 5.29, 12.33], "Se80": [8.34, 13.79, 13.03], "Se82": [10.43, 2.09, 8.21], "Se89": [10.78, 1.9, 13.64], "Se94": [12.85, 0.62, 10.59], "Se105": [1.73, 12.18, 14.22]}}, {"charge": "0", "unpaired_electrons": 0, "lowest_of_the_charges_tried_at_fermi_levels": "above 0.32 eV", "unpaired_electrons_tried_in_either_method": [0], "starts": {"HSE06": 2, "r²SCAN": 3}, "largest_force_ev_per_angstrom": 0.043, "relaxed_positions_of_atoms_that_moved_over_0.15_angstrom": {"Se46": [8.4, 2.4, 2.35], "Se96": [11.96, 9.82, 6.52]}}], "converged_relaxations_on_16_vcpus": {"HSE06": {"count": 10, "median_seconds": 830, "longest_seconds": 1989}, "r²SCAN": {"count": 32, "median_seconds": 116, "longest_seconds": 263}}}